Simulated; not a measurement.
{"formula": "Sc4AsSe3", "space_group": "I4/mmm", "property": "plasma frequency and Fermi velocity", "method": {"name": "r²SCAN", "program": "The DFT code and BoltzTraP2 26.3.1", "known_error": "In our tests on 28 metals, its plasma frequencies missed the measured ones by 13% in the median and were mostly too high, most of all in the magnets Fe and FeSn, at 1.7 and 2.6 times the measured."}, "notes": ["BoltzTraP2 interpolated the bands from 153 irreducible k-points. The sums over the Fermi surface are at 300 K, without spin–orbit coupling. The plasma frequency is Drude's, unscreened. All electrons are taken to have one mean free path λ, which isn't calculated. Correlations that make electrons heavier are left out."], "structure": {"cell": {"a": 5.459, "c": 10.963}, "sites": [["Sc", "4c", 0, 0.5, 0], ["Sc", "4e", 0, 0, 0.2395], ["As", "2a", 0, 0, 0], ["Se", "2b", 0, 0, 0.5], ["Se", "4d", 0, 0.5, 0.25]], "relaxed_in": "r²SCAN", "starting_structure": "a calculated one, made by putting other elements into a structure from the Materials Project or the Crystallography Open Database and relaxing it with the learned potential PET-OMat"}, "values": {"plasma_frequency_eV": 4.57, "rms_fermi_velocity_1e5_m_per_s": 6.05, "resistivity_times_mean_free_path_1e-16_ohm_m2": 14.9, "lowest_plasma_frequency_eV": 2.69, "highest_plasma_frequency_eV": 5.27, "resistivity_times_mean_free_path_along_best_axis_1e-16_ohm_m2": 11.4, "resistivity_times_mean_free_path_along_worst_axis_1e-16_ohm_m2": 38.6}, "ground_state": {"method": "r²SCAN", "program": "dft", "energy_above_hull_meV_per_atom": 11, "magnetic_order": "none"}, "notes_on_the_results": {"notes": ["The plasma frequency is 5.27 eV in the ab plane and 2.69 along c, with a root mean square of 4.57.", "The resistivity times λ is 11.4 × 10⁻¹⁶ Ω m² in the ab plane and 38.6 along c, with a harmonic mean of 14.9."]}, "run_times": {"this_property": ["r²SCAN single point with band energies, 2 runs (8 atoms, 245 k-points): 13 s (bands at 50 k-points) and 19 s (bands at 153 k-points) on 4 vCPUs (AMD EPYC).", "r²SCAN single point with band energies (8 atoms, 245 k-points, bands at 320 k-points): 11 s on 16 vCPUs (AMD EPYC).", "BoltzTraP2, band interpolation and Boltzmann transport, 2 runs (8 atoms, 7 bands): 8 s (50 irreducible k-points) and 8 s (153 irreducible k-points) on 4 vCPUs (AMD EPYC).", "Together these used 6.1 vCPU-minutes."]}}